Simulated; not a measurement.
{"material": "amorphous Si₆₄N₂₆C₁₀ at 2.445 g/cm³", "family": "covalent amorphous films", "design": {"base": "Si", "second": "N", "second_percent": 26, "third": "C", "third_percent": 10, "fourth": null, "fourth_percent": 0, "packing": 93}, "nominal_atomic_percent": {"C": 10.0, "N": 26.0, "Si": 64.0}, "method": "One cell of this glass, which learned potentials quenched from the melt and DFT then relaxed. One cell's values scatter about the glass's. Springs hindered gas molecules from forming while it was hot, and where there is Si they also hinder any O from bonding to C or H. The density is an input. So fast a quench leaves far more dangling bonds than a real film has, and the composition may really crystallise or unmix. VASP then calculated the cells in r²SCAN+rVV10 at one k-point, without spin. A cell counts as relaxed if no force is over 0.15 eV/Å. A learned potential proposes how the ions follow a strain or a field, and directions in which it slides are pinned. That can leave one cell's modulus a fifth too high. The moduli are Voigt's averages, an upper bound. Neighbours are counted within 0.4 Å of the sum of their covalent radii but not across four-membered rings, and their means are over the atoms other than hydrogen. The mean bond length averages each kind of bond's median, and leaves out bonds to hydrogen. The formation energy is from the elements' crystals and molecules, whose runs had their own cutoff and k-meshes, with no correction. The electrons' responses are plain r²SCAN's. The spectrum is of independent electrons on a finer mesh, with the empty bands raised by HSE06's shift. The index is at 633 nm, from ε∞ in a finite field, with that spectrum's dispersion. A defect's absorption can pull a cell's index below √ε∞.", "check_against_measurements": {"summary": "Against measurements on deposited films, at their measured densities, this method's mean error, and its root-mean-square error in a change, were: Young's modulus 15% high and 31% (9 cases, and 4 with no value); index 31% high and 76% (10 cases, and 7 with no value); dielectric constant κ 4% low and 23% (13 cases, and 1 with no value). Over amorphous materials of all sorts, they were 1% high and 2% for 50 bond lengths, and 1% high and 13% for 53 coordination numbers. The index did no better than predicting no change. No formation energy or thermal conductivity was compared.", "properties": {"Young's modulus": {"bar": "missed, with an error in a change of 31%, against a bar of 22% and 143% for predicting no change", "least_change_taken_as_resolved": "37%"}, "dielectric constant κ": {"bar": "missed, with an error in a change of 23%, against a bar of 15% and 40% for predicting no change", "least_change_taken_as_resolved": "27%"}, "mean bond length": {"bar": "missed, with an error in a change of 2.7% among films, against a bar of 2% and 22% for predicting no change", "least_change_taken_as_resolved": "4%"}, "mean coordination number": {"bar": "missed, with an error in a change of 13% (15% among films), against a bar of 10% and 69% for predicting no change", "least_change_taken_as_resolved": "17%"}}, "failed": {"refractive index": "an error in a change of 76%, against a bar of 3.5% and 18% for predicting no change"}}, "atoms_in_the_cell": {"C": 10, "N": 26, "Si": 64}, "density_g_per_cm3": 2.445, "youngs_modulus_gpa": 156.509, "mean_coordination": 3.7, "mean_bond_length_angstrom": 2.046, "formation_energy_ev_per_atom": -0.243, "pressure_gpa": -7.584, "static_dielectric_constant": 13.125, "refractive_index": 3.246, "bulk_modulus_gpa": 81.861, "shear_modulus_gpa": 66.241, "electronic_dielectric_constant": 9.459, "hse06_gap_between_levels_at_gamma_ev": 0.879, "failures": [], "structure_from_the_learned_potential": {"cubic_cell_side_angstrom": 11.572, "positions_angstrom": {"C": [[0.416, 8.657, 1.551], [11.256, 3.701, 3.703], [9.871, 8.993, 9.409], [4.275, 2.885, 10.171], [0.342, 7.104, 6.314], [10.934, 0.839, 5.461], [3.222, 7.635, 2.33], [2.11, 1.24, 0.551], [10.322, 5.943, 1.533], [11.237, 0.171, 8.667]], "N": [[11.443, 11.01, 11.469], [0.633, 9.098, 4.543], [5.013, 7.141, 5.044], [9.112, 7.101, 7.019], [2.731, 11.221, 9.433], [10.326, 4.569, 6.943], [4.79, 0.298, 11.257], [8.528, 2.756, 5.975], [9.485, 1.752, 3.441], [0.13, 11.469, 2.651], [0.973, 9.117, 9.976], [9.242, 2.515, 8.685], [5.236, 9.431, 1.284], [8.877, 0.202, 10.395], [0.81, 6.47, 3.355], [10.259, 9.74, 6.678], [10.882, 2.152, 1.053], [6.59, 1.327, 9.161], [7.684, 4.85, 8.11], [1.475, 9.789, 7.216], [2.701, 10.309, 3.107], [1.457, 6.022, 0.528], [2.648, 10.034, 0.419], [8.562, 0.278, 7.389], [9.768, 6.044, 4.477], [7.12, 2.002, 0.118]], "Si": [[4.502, 4.818, 9.815], [10.951, 2.213, 9.114], [8.189, 6.285, 3.684], [10.535, 3.153, 11.215], [8.311, 10.833, 2.759], [1.512, 3.098, 3.699], [5.115, 3.711, 4.832], [9.178, 7.944, 10.772], [7.49, 6.372, 7.205], [6.901, 7.258, 10.677], [8.156, 8.41, 2.564], [5.872, 10.511, 11.572], [10.139, 7.869, 1.357], [7.541, 1.176, 6.175], [6.329, 5.887, 5.107], [1.476, 7.142, 1.89], [9.128, 8.758, 7.631], [3.051, 2.026, 2.113], [10.259, 11.479, 7.013], [3.393, 4.705, 3.687], [8.872, 3.69, 7.452], [6.933, 5.006, 9.751], [0.946, 9.929, 3.02], [10.296, 0.23, 3.667], [11.481, 7.784, 9.573], [8.285, 1.055, 8.956], [4.736, 1.34, 3.887], [1.254, 10.501, 8.813], [0.238, 4.105, 7.839], [4.652, 7.963, 6.581], [0.987, 9.633, 0.056], [3.836, 2.46, 8.352], [1.956, 2.741, 6.959], [5.652, 9.11, 9.66], [10.272, 6.179, 6.146], [0.316, 0.714, 1.039], [6.163, 7.861, 1.319], [3.076, 11.511, 11.161], [5.582, 1.008, 7.742], [6.661, 0.017, 4.278], [0.206, 9.053, 6.241], [5.704, 1.697, 10.628], [6.708, 8.573, 7.679], [3.488, 7.002, 4.173], [11.376, 5.583, 0.002], [2.974, 5.219, 0.112], [1.097, 6.385, 7.946], [3.165, 9.867, 6.561], [1.281, 1.236, 5.26], [2.97, 2.907, 11.566], [9.987, 2.488, 4.949], [3.555, 6.163, 7.92], [8.717, 4.835, 1.744], [7.84, 0.316, 0.322], [1.268, 7.406, 4.718], [4.334, 6.197, 1.78], [10.965, 5.512, 3.304], [3.544, 9.412, 1.805], [10.33, 10.862, 10.078], [3.79, 4.177, 6.679], [10.118, 2.948, 2.408], [4.177, 10.692, 8.491], [3.053, 11.258, 4.576], [8.037, 3.545, 11.387]]}}, "structure_relaxed_by_dft": {"cubic_cell_side_angstrom": 11.572, "positions_angstrom": {"C": [[0.407, 8.686, 1.559], [11.276, 3.705, 3.688], [9.853, 9.03, 9.383], [4.271, 2.871, 10.193], [0.357, 7.106, 6.313], [10.905, 0.848, 5.447], [3.216, 7.646, 2.327], [2.103, 1.242, 0.546], [10.308, 5.951, 1.536], [11.246, 0.199, 8.659]], "N": [[11.434, 11.023, 11.469], [0.634, 9.096, 4.534], [5.014, 7.16, 5.025], [9.129, 7.093, 7.027], [2.732, 11.213, 9.44], [10.331, 4.548, 6.921], [4.801, 0.287, 11.246], [8.506, 2.725, 5.995], [9.431, 1.769, 3.429], [0.126, 11.502, 2.659], [0.967, 9.136, 9.968], [9.237, 2.514, 8.699], [5.231, 9.407, 1.241], [8.872, 0.213, 10.417], [0.804, 6.495, 3.335], [10.258, 9.752, 6.665], [10.867, 2.162, 1.045], [6.59, 1.331, 9.181], [7.712, 4.858, 8.131], [1.473, 9.799, 7.209], [2.706, 10.335, 3.118], [1.422, 6.06, 0.481], [2.64, 10.045, 0.425], [8.566, 0.28, 7.406], [9.78, 6.05, 4.484], [7.128, 2.002, 0.149]], "Si": [[4.477, 4.801, 9.78], [10.952, 2.192, 9.09], [8.194, 6.305, 3.719], [10.529, 3.134, 11.192], [8.265, 10.836, 2.777], [1.536, 3.082, 3.667], [5.135, 3.735, 4.838], [9.233, 7.932, 10.757], [7.501, 6.385, 7.231], [6.9, 7.203, 10.668], [8.144, 8.413, 2.576], [5.903, 10.527, 0.012], [10.147, 7.893, 1.386], [7.537, 1.113, 6.171], [6.326, 5.897, 5.127], [1.47, 7.174, 1.87], [9.121, 8.771, 7.596], [3.069, 2.018, 2.093], [10.262, 11.491, 7.01], [3.426, 4.715, 3.676], [8.871, 3.678, 7.452], [6.92, 4.96, 9.75], [0.941, 9.958, 3.025], [10.255, 0.239, 3.657], [11.461, 7.84, 9.521], [8.277, 1.057, 8.973], [4.771, 1.321, 3.884], [1.247, 10.529, 8.799], [0.245, 4.079, 7.81], [4.663, 7.985, 6.559], [0.978, 9.649, 0.059], [3.805, 2.432, 8.365], [1.975, 2.719, 6.927], [5.766, 9.127, 9.674], [10.288, 6.179, 6.149], [0.321, 0.729, 1.036], [6.164, 7.835, 1.309], [3.082, 11.521, 11.162], [5.582, 0.951, 7.787], [6.592, 11.344, 4.398], [0.207, 9.065, 6.23], [5.708, 1.702, 10.653], [6.733, 8.628, 7.645], [3.486, 6.981, 4.156], [11.355, 5.541, 0.03], [2.952, 5.252, 0.064], [1.119, 6.388, 7.94], [3.166, 9.871, 6.557], [1.253, 1.242, 5.238], [2.948, 2.928, 11.572], [9.953, 2.476, 4.953], [3.582, 6.158, 7.903], [8.711, 4.848, 1.767], [7.862, 0.327, 0.357], [1.285, 7.415, 4.717], [4.32, 6.179, 1.768], [10.975, 5.515, 3.306], [3.542, 9.422, 1.811], [10.331, 10.889, 10.083], [3.845, 4.106, 6.707], [10.117, 2.949, 2.415], [4.175, 10.642, 8.524], [3.048, 11.299, 4.601], [8.034, 3.545, 11.423]]}}, "run_times": ["melt and quenches on learned NEPs in LAMMPS, and an anneal on PET-MAD-S 1.6, 6 runs (100 atoms): 2,450 to 4,058 s each on 4 vCPUs (AMD EPYC, Intel Xeon).", "r²SCAN+rVV10 relaxation in VASP, 6 runs (100 atoms): 346 to 991 s each on 16 vCPUs (AMD EPYC, Intel Xeon).", "r²SCAN response to a field in VASP, 4 runs (100 atoms): 956 to 2,483 s each on 16 vCPUs (AMD EPYC, Intel Xeon).", "r²SCAN+rVV10 force constants in VASP, 4 runs (100 atoms): 343 to 938 s each on 16 vCPUs (AMD EPYC).", "r²SCAN+rVV10 elastic constants in VASP, 6 runs (100 atoms): 657 to 1,493 s each on 16 vCPUs (AMD EPYC, Intel Xeon).", "HSE06 levels in VASP, 4 runs (100 atoms): 115 to 137 s each on 16 vCPUs (AMD EPYC).", "r²SCAN optical spectrum in VASP, 4 runs (100 atoms): 466 to 658 s each on 16 vCPUs (AMD EPYC)."]}